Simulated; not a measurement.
{"formula": "Mg4Pt2InGa", "space_group": "P-6m2", "property": "optical response and colour of a metal", "method": {"name": "r²SCAN", "program": "dft", "known_error": "In our tests on 21 metals, its reflectance near 633 nm missed the measured one by 4 percentage points in the median, but by 19 to 28 in copper, TiN and AuAl₂, and in an earlier test by 38 in VN."}, "notes": ["The spectrum is that of independent particles, without local fields or spin–orbit coupling. The free electrons' damping isn't calculated, but taken as 0.1 eV. The transitions between bands are smeared by 0.1 eV, and their lifetimes, which would smooth peaks and dips, are left out.", "A reflectance is a flat surface's at normal incidence, and the colour is that of its mirror reflection in daylight. They and ε are means over polarisations. The film is free-standing and has that mean ε, and the sunlight is AM1.5G. The sphere is far smaller than the wavelength, and a value for a range is a mean over photon energy. The dip is the lowest clear local minimum from 390 to 750 nm, and its place is only rough.", "The lowest plasmon is taken as the first energy at which ε₁ rises through zero with an ε₂ under 2, or under 5 if that zero is sharp. The strongest peak of energy loss can lie far higher. Over 8 eV ε₁ often grazes zero, so the plasmon can be many eV wide, and another zero could have counted. Its energy hasn't been tested against measurement."], "values": {"unscreened_plasma_energy_of_free_electrons_eV": 5.52, "least_unscreened_plasma_energy_over_polarisations_eV": 3.65, "polarisation_of_plasmon_and_onset": "across c", "lowest_plasmon_eV": 13.8, "interband_onset_eV": null, "reflectance_percent": {"450 nm": 47, "550 nm": 55, "633 nm": 52, "650 nm": 52}, "permittivity_at_633_nm": {"ε1": 2.5, "ε2": 17}, "dip_in_reflectance": {"wavelength_nm": 400, "reflectance_percent": 41}, "interband_ε2": {"0.5 eV": 18, "0.75 eV": 26, "1 eV": 19, "1.25 eV": 13, "1.5 eV": 10, "2 eV": 17, "3 eV": 9.2, "5 eV": 5.9}, "colour_CIELAB": {"L*": 79, "a*": -6, "b*": 6, "C*": 8}, "sunlight_absorbed_by_an_opaque_piece_percent": 41, "daylight_through_a_10_nm_film_percent": 26, "width_of_hyperbolic_range_eV": 0.24, "absorption_of_a_small_sphere_in_water_um2_per_um3": {"400 to 700 nm": 20, "700 to 1350 nm": 6.4}, "mean_interband_ε2_from_800_to_2500_nm": 18}, "structure": {"cell": {"a": 4.508, "c": 8.501}, "sites": [["Mg", "2g", 0, 0, 0.3324], ["Mg", "2h", "1/3", "2/3", 0.1723], ["Pt", "1a", 0, 0, 0], ["Pt", "1d", "1/3", "2/3", 0.5], ["In", "1e", "2/3", "1/3", 0], ["Ga", "1f", "2/3", "1/3", 0.5]], "relaxed_in": "r²SCAN", "starting_structure": "a calculated one from the Open Quantum Materials Database"}, "ground_state": {"method": "r²SCAN", "program": "dft", "energy_above_hull_meV_per_atom": 34, "magnetic_order": "none"}, "notes_on_the_results": {"notes": ["The free electrons' plasma energy is 5.52 eV (6.3 across c and 3.7 along c). The plasmon is given for light polarised across c, where the crystal conducts best. That polarisation's ε₁ first rises through zero at 3.24 eV, but with an ε₂ of 10 that is too damped to count as a plasmon. The lowest zero that is sharp, or has little loss, is the plasmon at 13.80 eV.", "Up to 8 eV, the mean ε₂ of the transitions between bands has local peaks of 18 at 2.2 eV, 13 at 3.6 eV and 4.6 at 6.8 eV. For light polarised across c, the ε₂ of the transitions between bands is already over 1 at 0.3 eV, the lowest energy that is looked at, so no onset is given. A clear window, in which it stays under 1 just above the plasmon, is looked for only where the plasmon lies under 5 eV.", "At 633 nm, by axis, ε is −3.4 + 14i across c and 14 + 22i along c. Depending on the polarisation, it reflects 53% across c and 50% along c, a contrast of 3 points.", "The absorption of a small sphere of it in water has no strong, clear peak between 0.5 and 5 eV, but rises to 89 μm² per μm³ by 5 eV. The sphere's plasmon needs ε₁ near −3.5 and a small ε₂.", "From 1.29 eV to 1.53 eV the crystal is hyperbolic: ε₁ is negative for one polarisation and positive for another, and in both larger in size than ε₂. The loss matters least at 1.35 eV, where ε is −19 + 16i across c and 7.6 + 6.0i along c. Its lower end is set by the positive ε₁, and just beyond it ε is 6.0 + 6.1i along c. Its upper end is set by the negative ε₁, and just beyond it ε is −13 + 13i across c."]}, "run_times": {"this_property": ["r²SCAN single point with independent-particle optics (8 atoms, 500 k-points, 106 bands, k·p interpolation between the k-points): 72 s on 4 vCPUs (AMD EPYC)."]}}